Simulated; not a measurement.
{"formula": "RbBi(SeO4)2", "space_group": "P-3", "property": "Bader charges", "method": {"name": "r²SCAN, with Bader's analysis of the density", "program": "our DFT code", "known_error": "In our tests on over 100 crystals, our DFT code's and VASP's mean charges of an element differed by 0.01 e in the median, and by about 0.3 e at most, in perchlorates, where our DFT code's match a calculation with all the electrons."}, "notes": ["Sites are numbered by element in the order of the structure's list, and are given only where an element's atoms differ by 0.05 e or more.", "A Bader charge is not an oxidation state: in a salt it's usually smaller, and in an alloy it also counts how the atoms share the space.", "Our own script averages the atoms' charges, and gives any maximum of the density on a bond between two like atoms of a non-metal or metalloid to those atoms.", "The values leave out spin–orbit coupling.", "The remaining notes are on the crystal's structure and ground state.", "With spin–orbit coupling a gap in r²SCAN is usually too narrow, so it needn't be nearer the real one than the gap without."], "structure": {"cell": {"a": 5.294, "c": 8.829}, "sites": [["Rb", "1a", 0, 0, 0], ["Bi", "1b", 0, 0, 0.5], ["Se", "2d", "1/3", "2/3", 0.2668], ["O", "2d", "1/3", "2/3", 0.0838], ["O", "6g", 0.0486, 0.3642, 0.3322]], "relaxed_in": "r²SCAN", "starting_structure": "a calculated one, made by putting other elements into a structure from the Materials Project or the Crystallography Open Database and relaxing it with the learned potential PET-OMat"}, "values": {"mean_charges_e": {"Rb": 0.92, "Bi": 2.17, "Se": 2.96, "O": -1.13}, "charges_of_unlike_sites_e": {"O1": -1.09, "O2": -1.14}, "mean_basin_volumes_Å3": {"Rb": 28.1, "Bi": 17.8, "Se": 8.7, "O": 18.2}}, "ground_state": {"method": "r²SCAN", "program": "our DFT code", "energy_above_hull_meV_per_atom": 25, "magnetic_order": "none"}, "notes_on_the_results": {"notes": ["The basins leave out 3% of the cell, where the density is under 0.001 electrons per bohr³.", "The remaining notes are on the crystal's structure and ground state.", "The crystal lies 25 meV per atom above another structure of this formula, one built by analogy with a form of RbLaSe₂O₈, in space group P2_1/c.", "Without spin–orbit coupling, a wide gap in r²SCAN of an oxide of Bi is typically within about 10% of the measured edge of absorption."]}, "run_times": {"this_property": ["Our DFT code, r²SCAN single point with Bader charges (12 atoms, 192 k-points): 22 s on 4 vCPUs (Intel Xeon)."]}}